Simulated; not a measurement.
{"formula": "Sr3PbCl8", "space_group": "I4/mmm", "property": "effective masses", "method": {"name": "r²SCAN+rVV10 without spin–orbit coupling or phonons, as the bare bands' conductivity masses, averaged over each edge's carriers at 300 K", "program": "The DFT code and BoltzTraP2 26.3.1", "known_error": "Without spin–orbit coupling, masses in compounds of Tl, Pb, Bi, Po or At can be far off, and in our tests on two lead chalcogenides were about four times the measured ones or more."}, "notes": ["A carrier's mass is the harmonic mean over directions.", "The distance to the next band is the least at one k-point, among the states within 0.1 eV of the edge.", "Spin–orbit coupling on its heavy atoms can change the masses markedly.", "Coordinates of k are in the reciprocal axes of the conventional cell.", "The remaining notes are on the crystal's structure and ground state.", "Without spin–orbit coupling, the gap in r²SCAN+rVV10 of a halide of Tl or Pb is typically about 10% too narrow.", "With spin–orbit coupling a gap in r²SCAN+rVV10 is usually too narrow, so it needn't be nearer the real one than the gap without."], "structure": {"cell": {"a": 6.952, "c": 13.903}, "sites": [["Sr", "2a", 0, 0, 0], ["Sr", "4d", 0, 0.5, 0.25], ["Pb", "2b", 0, 0, 0.5], ["Cl", "16m", 0.2498, 0.2498, 0.1251]], "relaxed_in": "r²SCAN+rVV10", "starting_structure": "a calculated one, made by putting other elements into a structure from the Materials Project or the Crystallography Open Database and relaxing it with the learned potential PET-OMat"}, "values": {"electron_mass_mₑ": 1.1, "electron_masses_by_direction_mₑ": {"in the ab plane": 0.76, "along c": 8.6}, "electron_density_of_states_mass_mₑ": 2.9, "effective_density_of_conduction_states_at_300_K_per_cm3": 1.2e+20, "conduction_bottom_at": "near k = (0, 0, 0.67)", "distance_to_the_next_conduction_band_eV": 0.27, "hole_mass_mₑ": 1.7, "hole_masses_by_direction_mₑ": {"in the ab plane": 1.3, "along c": 5.9}, "hole_density_of_states_mass_mₑ": 2.7, "effective_density_of_valence_states_at_300_K_per_cm3": 1.1e+20, "valence_top_at": "zone-boundary point k = (0.5, 0.5, 0.5)", "distance_to_the_next_valence_band_eV": 0.32}, "ground_state": {"method": "r²SCAN+rVV10", "program": "dft", "energy_above_hull_meV_per_atom": 14, "magnetic_order": "none"}, "run_times": {"this_property": ["r²SCAN+rVV10 single point with band energies (12 atoms, 32 k-points, bands at 20 k-points): 12 s on 4 vCPUs (Intel Xeon).", "r²SCAN+rVV10 single point with band energies, 4 runs (12 atoms, 32 k-points): from 11 s (bands at 245 k-points) to 16 s (bands at 320 k-points) on 16 vCPUs (AMD EPYC), summing to 55 s.", "BoltzTraP2, band interpolation and Boltzmann transport (12 atoms, 6 bands, 361 irreducible k-points): 6 s on 4 vCPUs (Intel Xeon).", "Together these used 16 vCPU-minutes."]}}